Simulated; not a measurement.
{"formula": "Ti2GeSi", "space_group": "P2_1/m", "property": "lattice thermal conductivity", "of": {"temperature_K": 300}, "method": {"name": "the phonons' Boltzmann equation with three-phonon, four-phonon and isotope scattering but none by electrons, and wave-like tunnelling between branches, on forces from r²SCAN", "program": "The DFT code, phono3py 4.13 and FourPhonon 1.3, with our own scripts for the force constants", "known_error": "In our test on six metals, against the lattice's part in published calculations that have the electrons' scattering, three came within 15% and three were about 2 to 4 times too high, and four carbides and nitrides that we checked for their high values were 4 to 9 times too high."}, "notes": ["The conductivity is the ordered model's. Scattering by disorder is left out, so the disordered alloy's may be several times lower, above all where it mixes unlike masses.", "The conductivity is a mean over directions, for the perfect lattice as it is at 0 K, whether or not that survives to this temperature.", "The force constants were fitted to the forces in 178 randomly displaced supercells, without the long-range forces of Born charges, which need a gap.", "In r²SCAN the crystal has no gap, or one of under 0.1 eV. Heat that electrons carry, which is most of a good metal's, is left out, and so is their scattering of phonons. In our test, InAs, InSb and black phosphorus, whose calculated gaps are under 0.1 eV, came within 13% of their measured conductivities. Cu, TiC and θ-TaN came within 15% of the lattice's part in published calculations that have that scattering, but W was 4 times as high. Al was about 2 to 3.5 times as high as published even without it. TiN, HfN, TaC and NbC, which were checked for their high values, were 4 to 9 times as high as published lattice parts.", "The strongest bonds set the cubic forces' share, which says little of a loosely held atom.", "The carriers' medians are weighted by the heat that each mode carries, and that of the free path needn't be the product of the other two. These medians follow whichever modes still carry the heat, so more scattering can raise them.", "Branches are counted from the lowest at each wavevector.", "The phonons' mesh has 1,485 wavevectors, and a listed mode's share of the heat is that of all its equivalent wavevectors together. The modes nearest Γ also stand for the longer waves that the mesh misses, so their shares, and those of the lowest frequencies, depend on the mesh.", "Tunnelling between branches is in the conductivity, and is left out of the shares of the heat and of the medians. Tunnelling isn't calculated again for any figure in grains, with one isotope or without four-phonon scattering.", "The grains' walls are taken to scatter every phonon.", "The heat capacity and the diffusivity too are the vibrations' alone.", "The supercells' electrons are smeared by 0.2 eV, which weakens any anomaly that comes from the Fermi surface.", "Wavevectors q are in the reciprocal axes of the conventional cell."], "structure": {"cell": {"a": 5.04, "b": 3.675, "c": 6.623, "beta": 90.23}, "sites": [["Ti", "2e", 0.126, 0.25, 0.1672], ["Ti", "2e", 0.3637, 0.25, 0.6872], ["Ge", "2e", 0.8379, 0.25, 0.5505], ["Si", "2e", 0.6421, 0.25, 0.043]], "relaxed_in": "r²SCAN", "starting_structure": "an ordered model of a disordered alloy, made by putting other elements into a structure from the Materials Project or the Crystallography Open Database and relaxing it with the learned potential PET-OMat"}, "values": {"conductivity_W_per_m_K": 17, "conductivity_by_axis_W_per_m_K": {"a": 16, "b": 20, "c": 16}, "principal_conductivities_W_per_m_K": [15, 17, 20], "isotopically_pure_conductivity_W_per_m_K": 19, "conductivity_in_100_nm_grains_W_per_m_K": 11, "lattice_thermal_diffusivity_mm2_per_s": 7.4, "isochoric_heat_capacity_MJ_per_m3_K": 2.37, "heat_carriers": {"median_free_path_nm": 40, "median_speed_km_per_s": 3.4, "median_lifetime_ps": 11, "percent_of_heat_capacity_that_carries_half_the_heat": 2.2}, "frequency_below_which_heat_is_carried_cm-1": {"50%": 99, "90%": 222}, "percent_of_heat_by_frequency_cm-1": {"0 to 25": 4, "25 to 50": 14, "50 to 75": 18, "75 to 100": 15, "100 to 125": 12, "125 to 150": 5, "150 to 175": 6, "175 to 200": 9, "200 to 225": 8, "225 to 250": 5, "over 250": 4}, "percent_of_heat_by_branch": {"1": 24, "2": 18, "3": 23, "4": 2, "5": 3, "6": 4, "7 to 24": 25}, "modes_that_carry_the_most_heat": [{"branch": 3, "at": "q = (0, 0, 1/9)", "equivalent_wavevectors": 2, "frequency_cm-1": 36, "speed_km_per_s": 6.3, "lifetime_ps": 120, "percent_of_heat": 2.2}, {"branch": 3, "at": "q = (1/11, 1/15, 0)", "equivalent_wavevectors": 4, "frequency_cm-1": 58, "speed_km_per_s": 6.6, "lifetime_ps": 54, "percent_of_heat": 2.0}, {"branch": 3, "at": "q = (1/11, 0, 0)", "equivalent_wavevectors": 2, "frequency_cm-1": 44, "speed_km_per_s": 7.2, "lifetime_ps": 59, "percent_of_heat": 1.5}, {"branch": 3, "at": "q = (0, 1/15, 0)", "equivalent_wavevectors": 2, "frequency_cm-1": 41, "speed_km_per_s": 6.8, "lifetime_ps": 62, "percent_of_heat": 1.5}, {"branch": 1, "at": "q = (0, 1/15, 1/9)", "equivalent_wavevectors": 4, "frequency_cm-1": 29, "speed_km_per_s": 3.5, "lifetime_ps": 140, "percent_of_heat": 1.4}, {"branch": 1, "at": "q = (0, 0, 1/9)", "equivalent_wavevectors": 2, "frequency_cm-1": 22, "speed_km_per_s": 3.9, "lifetime_ps": 180, "percent_of_heat": 1.3}, {"branch": 3, "at": "q = (1/11, 0, 1/9)", "equivalent_wavevectors": 2, "frequency_cm-1": 57, "speed_km_per_s": 6.8, "lifetime_ps": 53, "percent_of_heat": 1.0}, {"branch": 2, "at": "q = (1/11, 0, 0)", "equivalent_wavevectors": 2, "frequency_cm-1": 24, "speed_km_per_s": 3.9, "lifetime_ps": 130, "percent_of_heat": 1.0}], "heat_capacity_weighted_anharmonic_linewidth_percent_of_frequency": 0.49, "cubic_forces_at_classical_thermal_displacements_percent_of_harmonic": 13, "four_phonon_percent_of_heat_carrying_phonons_scattering": 3, "tunnelling_percent_of_conductivity": 1}, "ground_state": {"method": "r²SCAN", "program": "dft", "energy_above_hull_meV_per_atom": 15, "magnetic_order": "none"}, "notes_on_the_results": {"notes": ["The direction of the lowest principal value lies 43° from a.", "The conductivity would be 4% higher without four-phonon scattering, and 2% lower in the relaxation-time approximation.", "Our own correction for the longest sound waves, which phono3py's mesh samples poorly, gives 9% of the conductivity.", "A separate calculation of its harmonic spectrum, by frozen waves, found no imaginary mode at its own wavevectors."]}, "run_times": {"this_property": ["Drawing of randomly displaced supercells: 2 s on 4 vCPUs (AMD EPYC).", "r²SCAN single point, 182 runs: from 9 s (24 atoms, 48 k-points) to 60 s (40 atoms, 80 k-points) on 16 vCPUs, summing to 60 min.", "phono3py and FourPhonon, phonon Boltzmann transport with three-phonon scattering and randomly sampled four-phonon processes, after a fit of force constants to given forces (8 atoms, 1,485 three-phonon q-points): 7.4 min on 16 vCPUs (AMD EPYC).", "Together these used 18 vCPU-hours."]}}